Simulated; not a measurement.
{"formula": "PbCu2(TeO3)2Cl2", "space_group": "P2_1", "property": "magnetic ordering temperature, exchange couplings and magnons", "method": {"name": "r²SCAN+U (U = 3 eV on Cu) fit to collinear orders' energies, with a classical Monte Carlo", "program": "The DFT code and UppASD 6.0.2", "known_error": "Our tests had too few crystals with such spins to give its error."}, "notes": ["The couplings are from the energies of collinear orders, with the relaxed crystal held. 15 runs were made, in cells of up to 52 atoms. The k-meshes have 12 to 24 points.", "Without a U, this fit gave KCuF₃ five times its measured temperature, so with spins on Cu its temperatures may be far too high.", "The Curie–Weiss temperature is much rougher than an ordering temperature, and can have the wrong sign where couplings compete.", "A coupling's neighbours are the number of such pairs that an atom of its first site has, on average.", "With the same couplings, quantum spins S would have mean-field and Curie–Weiss temperatures (S + 1)/S times as large as these classical ones.", "With a U the couplings and magnons may still be too strong. Classical spins order too low, which can hide that in the temperature.", "An element's sites are numbered as they come in the structure.", "The values leave out spin–orbit coupling.", "The remaining notes are on the crystal's structure and ground state.", "In our tests on ten oxides and oxychlorides of divalent Cu, the gap in r²SCAN with a U missed measured ones by 0.4 eV on average, and was from 1.0 too narrow to 0.4 too wide.", "r²SCAN+U can choose the wrong magnetic order, or give one to a crystal that really has none.", "Where Cu is beyond divalent, the gap and the moments can be false: r²SCAN with a U gave both to LaCuO₃, whose films are paramagnetic metals (Wang et al., arXiv:2504.07369, 2025)."], "values": {"curie_temperature_K": 15, "mean_field_temperature_K": 43, "curie_weiss_temperature_K": -50, "model_keeps_the_order": true, "magnon_bandwidth_meV": 22, "mean_spins_with_what_they_induce_μB": {"Cu1": 1.0, "Cu2": 1.0}, "chief_couplings": [{"pair": "Cu1–Cu2", "distance_Å": 3.35, "neighbours": 1, "spins": "opposed", "J_meV": -7.52}, {"pair": "Cu1–Cu2", "distance_Å": 5.45, "neighbours": 1, "spins": "opposed", "J_meV": -0.1}, {"pair": "Cu1–Cu2", "distance_Å": 5.48, "neighbours": 1, "spins": "opposed", "J_meV": -0.99}, {"pair": "Cu1–Cu2", "distance_Å": 5.61, "neighbours": 1, "spins": "opposed", "J_meV": -2.75}, {"pair": "Cu1–Cu2", "distance_Å": 5.89, "neighbours": 1, "spins": "opposed", "J_meV": -0.67}, {"pair": "Cu2–Cu2", "distance_Å": 4.51, "neighbours": 2, "spins": "parallel", "J_meV": -0.53}, {"pair": "Cu1–Cu1", "distance_Å": 4.83, "neighbours": 2, "spins": "parallel", "J_meV": -0.46}]}, "structure": {"cell": {"a": 7.271, "b": 7.304, "c": 8.319, "beta": 96.54}, "sites": [["Pb", "2a", 0.1272, 0, 0.0592], ["Cu", "2a", 0.3184, 0.0062, 0.5878], ["Cu", "2a", 0.3611, 0.4903, 0.0897], ["Te", "2a", 0.1276, 0.3551, 0.3868], ["Te", "2a", 0.3541, 0.6288, 0.7688], ["Cl", "2a", 0.1046, 0.237, 0.772], ["Cl", "2a", 0.4486, 0.7229, 0.3774], ["O", "2a", 0.13, 0.8178, 0.6253], ["O", "2a", 0.145, 0.3702, 0.1621], ["O", "2a", 0.1899, 0.106, 0.3924], ["O", "2a", 0.2035, 0.6534, 0.9415], ["O", "2a", 0.4597, 0.8672, 0.758], ["O", "2a", 0.462, 0.0527, 0.0613]], "relaxed_in": "r²SCAN+U (U = 3 eV on Cu)", "starting_structure": "a calculated one from the Materials Project"}, "ground_state": {"method": "r²SCAN+U", "program": "dft", "energy_above_hull_meV_per_atom": 0, "magnetic_order": "ferrimagnetic"}, "notes_on_the_results": {"notes": ["They are fitted to E = −Σ J e·e over pairs of unit vectors, so a positive J favours parallel spins. There are 8 couplings, out to 5.9 Å, which take in those of longer bonds. Of the couplings, 1 is too small to tell from none, and taken as none. The fit misses the energies by 0.04 meV per spin, where those energies span 12 meV per spin.", "All of one atom's couplings add up to: Cu1 +11.1, Cu2 +11.0 meV. In such a sum each counts as positive where it favours this order. In the model, parallel spins lie 12 meV per spin above this order, with the structure held.", "In the model this order is stable against every small turn, so no spiral, canting or other order lies lower.", "The magnons are from linear spin-wave theory without anisotropy, and long waves travel at 6.2 km/s.", "The remaining notes are on the crystal's structure and ground state.", "Its opposed Cu moments are equal, as in an antiferromagnet, and it counts as ferrimagnetic only because no symmetry relates their sites."]}, "run_times": {"this_property": ["r²SCAN+U single point, 15 runs (spin-polarised): from 20 s (26 atoms, 24 k-points) to 38 s (52 atoms, 12 k-points) on 16 vCPUs (AMD EPYC), summing to 7.4 min.", "UppASD, classical Heisenberg Monte Carlo temperature scan with the model's ground state and spin waves (4 spins and 14 couplings per cell, supercells of some thousands of spins): 18 s on 16 vCPUs (Intel Xeon).", "Together these used 2.1 vCPU-hours."]}}